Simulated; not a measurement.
{"formula": "LiErP4O12", "space_group": "C2/c", "property": "phonon spectrum", "method": {"name": "harmonic phonons by finite displacements in r²SCAN", "program": "Our DFT code for the forces and phonopy 4.13 for the interpolation, with our own scripts for the force constants and sums", "known_error": "In our tests of r²SCAN on insulators without moments, the highest optical frequency at Γ, without any longitudinal shift, was typically 1.3% from the measured one (91 crystals) and the entropy at 298 K 1.2% (62), with nine in ten within about 6 and 4%, but one soft polar mode was 30% too low."}, "notes": ["The force constants are from frozen waves at 6 distinct wavevectors, on a superlattice that is at least 14 Å across.", "The LO–TO splitting is from Born charges and ε∞ found by perturbation theory in our DFT code with r²SCAN.", "The optical frequencies at Γ are without the shift of the longitudinal modes.", "The sums over the modes are given whether or not the crystal survives to each temperature, and leave out anharmonicity and thermal expansion.", "The sums also lack the part of the 4f electrons that are held in the core.", "An instability between the calculated wavevectors could be missed, as could a weak one to a uniform strain.", "The Debye temperature is that of a Debye spectrum with the same mean frequency, and can lie far from the usual one, which rests on the sound waves.", "The dispersion's lines are in the reciprocal axes of the conventional cell, and run from Γ up to the wave that doubles the primitive cell. A point with * is interpolated, which is least sure for the lowest branches, and can make a real mode imaginary. At ζ = 0 the longitudinal modes have their shift for that direction. Only the lowest and the highest modes are listed, and … stands for the rest.", "Wavevectors q are in the reciprocal axes of the conventional cell.", "Our tests of these vibrations against measurement had no crystal with a partly filled 4f shell in the core.", "The remaining notes are on the crystal's structure and ground state.", "Er is calculated as trivalent, with its 4f electrons held in the core, so their moment and levels are left out. Its PAW file is pslibrary's, regenerated with an added f projector that was set by agreement with VASP.", "The gap in r²SCAN is usually too narrow, but the 4f levels that are left out, above all Pr's and Tb's, can really lie inside a wide gap, and make the real one narrower still."], "caution": "The crystal's structure or ground state is in some doubt; see the notes after the results.", "values": {"has_imaginary_modes": false, "highest_frequency_cm-1": 1349, "optical_frequencies_at_gamma_cm-1": [71, 77, 96, 101, 112, 121, 125, 126, 127, 134, 136, 145, 150, 152, 162, 163, 172, 175, 185, 189, 198, 203, 204, 206, 220, 229, 232, 263, 279, 288, 291, 307, 311, 316, 320, 327, 336, 339, 340, 346, 359, 359, 387, 388, 388, 388, 395, 402, 403, 416, 426, 433, 436, 445, 450, 453, 461, 474, 478, 499, 505, 505, 509, 524, 525, 542, 567, 576, 579, 590, 595, 597, 598, 682, 698, 720, 724, 755, 772, 797, 809, 918, 918, 1002, 1007, 1038, 1052, 1071, 1072, 1079, 1088, 1102, 1107, 1123, 1130, 1162, 1181, 1218, 1222, 1227, 1246, 1248, 1249, 1261, 1327], "highest_longitudinal_frequency_at_gamma_cm-1": 1340, "frequencies_at_zone_boundary_cm-1": {"q = (0, 0, 1/2)": [51, 51, 64, 64, 91, 91, 106, 106, 122, 122, 128, 128, 130, 130, 141, 141, 171, 171, 173, 173, 178, 178, 182, 182, 206, 206, 218, 218, 226, 226, 275, 275, 292, 292, 310, 310, 322, 322, 325, 325, 342, 342, 358, 358, 371, 371, 384, 384, 393, 393, 409, 409, 425, 425, 438, 438, 443, 443, 466, 466, 469, 469, 502, 502, 517, 517, 524, 524, 559, 559, 577, 577, 590, 590, 600, 600, 691, 691, 725, 725, 764, 764, 804, 804, 918, 918, 1009, 1009, 1064, 1064, 1066, 1066, 1078, 1078, 1113, 1113, 1130, 1130, 1168, 1168, 1222, 1222, 1233, 1233, 1259, 1259, 1322, 1322], "q = (1, 0, 0)": [59, 71, 74, 86, 99, 99, 103, 103, 105, 110, 124, 128, 130, 134, 135, 136, 147, 164, 165, 175, 175, 186, 192, 200, 203, 210, 211, 214, 228, 229, 273, 282, 283, 292, 302, 311, 323, 329, 329, 334, 342, 350, 358, 358, 369, 380, 386, 387, 394, 404, 406, 412, 417, 427, 431, 441, 443, 447, 457, 465, 470, 474, 499, 503, 506, 508, 519, 530, 554, 573, 576, 576, 589, 591, 597, 608, 690, 696, 722, 724, 756, 774, 798, 809, 918, 918, 1007, 1017, 1035, 1060, 1060, 1073, 1076, 1104, 1115, 1123, 1135, 1154, 1177, 1200, 1218, 1222, 1227, 1243, 1245, 1250, 1252, 1349], "q = (1, 0, 1/2)": [63, 63, 68, 68, 92, 92, 99, 99, 105, 105, 127, 127, 133, 133, 147, 147, 161, 161, 169, 169, 179, 179, 191, 191, 204, 204, 220, 220, 231, 231, 271, 271, 286, 286, 318, 318, 321, 321, 334, 334, 337, 337, 354, 354, 372, 372, 390, 390, 394, 394, 407, 407, 432, 432, 436, 436, 443, 443, 459, 459, 472, 472, 502, 502, 516, 516, 527, 527, 551, 551, 579, 579, 591, 591, 602, 602, 691, 691, 723, 723, 769, 769, 804, 804, 918, 918, 1008, 1008, 1062, 1062, 1069, 1069, 1080, 1080, 1106, 1106, 1134, 1134, 1170, 1170, 1222, 1222, 1236, 1236, 1250, 1250, 1328, 1328], "q = (1/2, 1/2, 1/2)": [68, 73, 77, 86, 97, 100, 105, 109, 114, 120, 125, 127, 130, 139, 144, 149, 152, 163, 166, 172, 179, 182, 189, 197, 200, 204, 212, 218, 225, 226, 268, 270, 278, 294, 315, 316, 322, 327, 327, 332, 340, 342, 346, 359, 361, 362, 382, 391, 396, 397, 400, 412, 420, 421, 432, 435, 436, 440, 457, 461, 476, 481, 498, 506, 528, 530, 534, 544, 557, 564, 570, 578, 594, 601, 602, 607, 697, 699, 708, 711, 782, 785, 788, 792, 958, 958, 974, 975, 1066, 1068, 1077, 1082, 1086, 1087, 1096, 1100, 1145, 1153, 1158, 1162, 1225, 1225, 1238, 1241, 1258, 1258, 1295, 1311], "q = (1/2, 1/2, 0)": [70, 73, 77, 86, 91, 101, 109, 114, 118, 119, 125, 128, 130, 133, 138, 146, 152, 164, 168, 175, 178, 183, 191, 194, 201, 205, 206, 216, 223, 230, 270, 278, 281, 289, 311, 314, 318, 327, 332, 332, 338, 339, 356, 358, 359, 368, 378, 390, 393, 395, 403, 411, 423, 426, 427, 434, 435, 437, 453, 464, 479, 484, 495, 509, 525, 534, 536, 538, 560, 563, 571, 581, 595, 601, 605, 606, 698, 698, 710, 713, 776, 780, 793, 794, 956, 961, 966, 981, 1065, 1068, 1079, 1081, 1086, 1087, 1097, 1125, 1145, 1150, 1158, 1164, 1221, 1225, 1230, 1245, 1249, 1250, 1295, 1314]}, "dispersion_cm-1": {"(ζ, 0, 0)": {"ζ = 0": [0, 0, 0, 71, 77, 96, 101, 112, 121, 125, 125, 127, 136, 137, 145, 151, 152, "…", 1248, 1248, 1249, 1261, 1327], "ζ = 1/2*": [40, 40, 71, 76, 90, 97, 100, 108, 110, 116, 125, 127, 132, 132, 143, "…", 1244, 1246, 1250, 1255, 1339], "ζ = 1": [59, 71, 74, 86, 99, 99, 103, 103, 105, 110, 124, 128, 129, 135, 135, "…", 1243, 1245, 1250, 1252, 1349]}, "(0, ζ, 0)": {"ζ = 0": [0, 0, 0, 71, 77, 96, 101, 112, 121, 125, 125, 134, 134, 136, 150, 152, 155, "…", 1246, 1249, 1261, 1285, 1328], "ζ = 1/2*": [57, 70, 82, 88, 88, 104, 107, 109, 119, 122, 126, 128, 132, 138, 139, "…", 1245, 1249, 1253, 1292, 1316], "ζ = 1": [59, 71, 74, 86, 99, 99, 103, 103, 105, 110, 124, 128, 129, 135, 135, "…", 1243, 1245, 1250, 1252, 1349]}, "(0, 0, ζ)": {"ζ = 0": [0, 0, 0, 71, 77, 96, 101, 112, 121, 125, 125, 127, 136, 141, 145, 151, 152, "…", 1248, 1249, 1261, 1317, 1327], "ζ = 1/4*": [27, 33, 58, 69, 80, 97, 101, 104, 122, 123, 125, 129, 134, 134, 142, "…", 1242, 1252, 1262, 1318, 1326], "ζ = 1/2": [51, 51, 64, 64, 91, 91, 106, 106, 122, 122, 128, 128, 130, 130, 141, 141, 171, 171, 173, 173, 178, 178, 182, 182, 206, 206, 218, 218, 226, 226, "…", 1168, 1168, 1222, 1222, 1233, 1233, 1259, 1259, 1322, 1322]}}, "density_of_states": {"bin_width_cm-1": 100, "percent_of_modes": [6, 17, 9, 15, 12, 11, 3, 5, 1, 3, 7, 5, 6, 1]}, "mean_frequency_cm-1": 531, "mean_frequency_by_element_cm-1": {"Li": 389, "Er": 126, "P": 647, "O": 538}, "debye_temperature_of_the_mean_frequency_K": 1019, "widest_gap_cm-1": 106, "branch_groups": [{"branches": 30, "range_cm-1": [0, 235], "kinetic_energy_percent": {"O": 61, "Er": 19, "P": 18}}, {"branches": 46, "range_cm-1": [263, 611], "kinetic_energy_percent": {"O": 71, "P": 16, "Li": 12}}, {"branches": 4, "range_cm-1": [682, 729], "kinetic_energy_percent": {"O": 56, "P": 43}}, {"branches": 4, "range_cm-1": [755, 812], "kinetic_energy_percent": {"P": 61, "O": 39}}, {"branches": 4, "range_cm-1": [918, 1017], "kinetic_energy_percent": {"O": 82, "P": 18}}, {"branches": 12, "range_cm-1": [1035, 1200], "kinetic_energy_percent": {"O": 78, "P": 22}}, {"branches": 8, "range_cm-1": [1218, 1349], "kinetic_energy_percent": {"O": 56, "P": 44}}], "zero_point_energy_meV_per_atom": 98.8, "vibrational_free_energy_meV_per_atom": {"50 K": 99, "100 K": 97, "200 K": 90, "298 K": 78, "600 K": 8, "1000 K": -134}, "vibrational_entropy_J_per_K_mol_atoms": {"50 K": 1.0, "100 K": 3.8, "200 K": 9.8, "298 K": 15.3, "600 K": 28.2, "1000 K": 39.6}, "isochoric_heat_capacity_J_per_K_mol_atoms": {"50 K": 2.3, "100 K": 6.0, "200 K": 11.8, "298 K": 15.5, "600 K": 21.1, "1000 K": 23.3}, "isochoric_specific_heat_at_298_K_J_per_g_K": 0.57, "mean_on_site_force_constant_N_per_m": {"Li": 66, "Er": 214, "P": 1047, "O": 397}, "rms_displacement_along_one_axis_at_298_K_Å": {"Li": 0.114, "Er": 0.074, "P": 0.074, "O": 0.098}, "rms_displacement_along_one_axis_at_0_K_Å": {"Li": 0.084, "Er": 0.032, "P": 0.041, "O": 0.059}, "rms_displacement_by_axis_at_298_K_Å": {"Li": {"a": 0.123, "b": 0.102, "c": 0.115}, "Er": {"a": 0.073, "b": 0.074, "c": 0.073}, "P": {"a": 0.071, "b": 0.074, "c": 0.077}, "O": {"a": 0.097, "b": 0.097, "c": 0.098}}}, "structure": {"cell": {"a": 16.163, "b": 7.006, "c": 9.51, "beta": 125.93}, "sites": [["Li", "4e", 0, 0.2075, 0.25], ["Er", "4e", 0, 0.7039, 0.25], ["P", "8f", 0.1368, 0.051, 0.6155], ["P", "8f", 0.1453, 0.352, 0.1933], ["O", "8f", 0.0645, 0.0023, 0.4265], ["O", "8f", 0.0687, 0.4198, 0.2215], ["O", "8f", 0.1122, 0.2156, 0.6838], ["O", "8f", 0.1274, 0.3831, 0.0229], ["O", "8f", 0.1554, 0.1274, 0.2341], ["O", "8f", 0.2454, 0.076, 0.6494]], "relaxed_in": "r²SCAN", "starting_structure": "a calculated one from the Materials Project"}, "ground_state": {"method": "r²SCAN", "program": "our DFT code", "energy_above_hull_meV_per_atom": 0, "magnetic_order_without_4f_moments": "none"}, "notes_on_the_results": {"notes": ["The zone's boundary is listed only where a wave doubles the cell. The softest mode there has 39% of its kinetic energy on O, 35% on Er and 24% on P, and moves the atoms mostly along b. O moves furthest.", "The remaining notes are on the crystal's structure and ground state.", "Learned potentials relaxed some other structures of this formula and put them higher, and DFT didn't calculate them, so one may still be lower."]}, "run_times": {"this_property": ["Our DFT code, r²SCAN single point (36 atoms, 32 k-points): 23 s on 4 vCPUs (AMD EPYC).", "Our DFT code, r²SCAN single point, 246 runs: from 13 s (36 atoms, 32 k-points) to 88 s (72 atoms, 16 k-points) on 16 vCPUs, summing to 1.9 h.", "Our DFT code, r²SCAN DFPT permittivity and Born charges with their ground state (36 atoms, 24 k-points): 3.5 min on 16 vCPUs (AMD EPYC).", "phonopy, phonon spectrum and thermal properties from given force constants (36 atoms): 17 s on 4 vCPUs (AMD EPYC).", "phonopy, phonon density of states from given force constants (36 atoms): 7 s on 4 vCPUs (AMD EPYC).", "phonopy, phonon dispersion from given force constants (36 atoms): 2 s on 4 vCPUs (AMD EPYC).", "Together these used 31 vCPU-hours."]}}